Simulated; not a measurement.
{"formula": "NaLiNpSe3", "space_group": "P2_1/m", "property": "magnetic ground state among collinear orders", "method": {"name": "r²SCAN+rVV10", "program": "dft", "known_error": "On compounds of Ce, Yb and the actinides in our tests, it told rightly whether a magnet has a net moment or is an antiferromagnet in 29 of 41, and gave moments to 30 of 43 that have no magnetic order."}, "notes": ["The moments are spins alone, and a site's is that within a sphere whose radius is about 0.4 of its atom's shortest bond.", "A label such as Se1 counts that element's sites, in the structure's order.", "The values with spin–orbit coupling rest on a further run, with no atom moved and the spins started along c. All the others leave it out. A small change in an actinide's spin doesn't show that the coupling matters little.", "A partly filled 5f shell has several states in r²SCAN, and a calculation can end in one that is up to 0.1 eV per atom above the lowest, with another gap and another ranking of the magnetic orders.", "The moments on neptunium are the spins alone, without the orbital moment, which opposes the spin and is usually as large or larger. The real moments on neptunium, and their order, may be quite different, or they may vanish.", "The fillings of the 5f orbitals in these states weren't compared, so some of the difference between them may not be a coupling of the spins.", "r²SCAN puts the filled 5f levels of neptunium too high and the empty ones too low, so the real gap may be much wider than r²SCAN's."], "caution": "Some of these results are doubtful; see the notes after them.", "structure": {"cell": {"a": 7.13, "b": 4.152, "c": 9.777, "beta": 91.52}, "sites": [["Na", "2e", 0.0834, 0.25, 0.1781], ["Li", "2e", 0.7814, 0.25, 0.4831], ["Np", "2e", 0.4089, 0.25, 0.8138], ["Se", "2e", 0.089, 0.25, 0.6598], ["Se", "2e", 0.4342, 0.25, 0.3372], ["Se", "2e", 0.7282, 0.25, 0.0061]], "relaxed_in": "r²SCAN+rVV10", "starting_structure": "a calculated one from the Alexandria database"}, "values": {"magnetic_order": "antiferromagnetic", "kind_of_order_is_decided_in_this_method": true, "net_moment_μB_per_formula_unit": 0.0, "site_moments_μB": {"Np": [3.0, -3.0], "Se1": [0.05, -0.05], "Se2": [0.06, -0.06]}, "with_spin_orbit": {"sizes_of_spin_moments_μB": {"Np": 2.83}}, "without_it_on_the_same_k_points": {"sizes_of_spin_moments_μB": {"Np": 3.0}}, "list_of_orders": [{"order": "the ground state's order (spins opposed in none of the Np–Np pairs at 4.13 Å, all at 4.32 Å, none at 6.60 Å and all at 7.17 Å)", "energy_meV_per_magnetic_atom": -85}, {"order": "spins opposed in half of the Np–Np pairs at 4.13 Å, 3/4 at 4.32 Å, 1/4 at 6.60 Å and all at 7.17 Å", "energy_meV_per_magnetic_atom": -85}, {"order": "spins opposed in none of the Np–Np pairs at 4.13 Å, all at 4.32 Å, all at 6.60 Å and all at 7.17 Å", "energy_meV_per_magnetic_atom": -84}, {"order": "spins opposed in none of the Np–Np pairs at 4.13 Å, all at 4.32 Å, none at 6.60 Å and none at 7.17 Å", "energy_meV_per_magnetic_atom": -84}, {"order": "spins opposed in all of the Np–Np pairs at 4.13 Å, half at 4.32 Å, half at 6.60 Å and none at 7.17 Å", "energy_meV_per_magnetic_atom": -83}, {"order": "parallel spins", "energy_meV_per_magnetic_atom": 0}]}, "ground_state": {"method": "r²SCAN+rVV10", "program": "dft", "energy_above_hull_meV_per_atom": 28}, "notes_on_the_results": {"notes": ["By their coarse meshes of k-points, the list's energies can be several meV off.", "The crystal's relaxation moved far from the starting structure.", "Spins are parallel out to 4.15 Å, and opposed in all of the Np–Np pairs at 4.36 Å. The spins form (101) layers 2.5 to 3.2 Å apart, two up and two down.", "This is the lowest state found from 16 collinear starts. The list's distances and energies, per Np, are from rougher runs with fewer k-points, on the structure relaxed from parallel spins. With the two compared states relaxed and with the full k-points, this state lies 91 meV per Np below parallel spins. The list leaves out further states, from −83 up. In the list, the state at 0 is a metal."]}}